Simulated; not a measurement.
{"formula": "Si3As4", "space_group": "P-43m", "property": "second-order optical susceptibility", "method": {"name": "r²SCAN perturbation theory to third order, for the electrons at low frequency with the ions held", "program": "The DFT code, with our own scripts for the figures over directions", "known_error": "In our tests on CdTe, ZnGeP₂, GaAs and ZnO, whose gaps in r²SCAN are under 1.5 eV, the largest entries were 1.2, 1.2, 1.35 and 3.2 times those measured with infrared light (ZnO's by Zu et al., arXiv:2304.14532), and a smaller entry was far rougher."}, "notes": ["The response has local fields but no excitons, and keeps r²SCAN's own gap, which is about 0.7 eV on its k-mesh, though a mesh can miss the band edges.", "d is half of χ⁽²⁾, in Voigt's notation with x, y and z along a, b and c. Symmetry, and Kleinman's at low frequency, gives the entries that aren't listed, and all change sign in the inverted crystal.", "A powder's d is Kurtz and Perry's root mean square over orientations, which ignores phase matching. The largest d is a size, without its sign.", "A direction in square brackets is a lattice vector's."], "structure": {"cell": {"a": 5.328}, "sites": [["Si", "3c", 0, 0.5, 0.5], ["As", "4e", 0.224, 0.224, 0.224]], "relaxed_in": "r²SCAN", "starting_structure": "a calculated one from the Materials Project"}, "values": {"powder_d_pm_per_V": 155, "largest_d_with_pump_and_harmonic_polarised_alike_pm_per_V": 211, "light_polarised_for_that_d": "along [111]", "d_pm_per_V": {"d14": 183}, "refractive_index": 3.661, "miller_ratio_pm_per_V": 0.081}, "ground_state": {"method": "r²SCAN", "program": "dft", "energy_above_hull_meV_per_atom": 68, "magnetic_order": "none"}, "notes_on_the_results": {"notes": ["Miller's ratio is the powder's d over the cube of the mean linear susceptibility. The run bounds its own numerical error at 0.23 pm/V in an entry of d.", "The remaining notes are on the crystal's structure and ground state.", "At its size, the gap in r²SCAN is typically 20 to 40% too narrow, by our tests, and can be under half the real one."]}, "run_times": {"this_property": ["r²SCAN DFPT Raman tensors and χ⁽²⁾ with their ground state (7 atoms, 5×5×5 k-mesh, 13×13×13 k-mesh for the density and further k-points of its own for the field's response): 2.6 min on 16 vCPUs (Intel Xeon)."]}}